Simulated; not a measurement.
{"molecule": "WO2(NMe2)", "what": "How (dimethylamido)dioxotungsten ionises, takes up an electron and breaks into ions, in the gas", "formula": "C2H6NO2W", "ligands": {"NMe2": "dimethylamido"}, "about": "Each species is calculated as one molecule in vacuum, in its lowest form found. Molecules are chosen to fill series, and some have never been made.", "series": ["The ions of MO2(NMe2), in the gas", "The ions of WO2X, in the gas", "The ions of WOₙ(NMe2), in the gas", "The ions of WO2(NMe2)ₙ, in the gas", "Ions by the loss of O from MO2(NMe2), in the gas", "Ions by the loss of O from WO2X, in the gas", "Ions by the loss of O from WO2(NMe2)ₙ, in the gas", "Ions by the loss of NMe2 from MO2(NMe2), in the gas", "Ions by the loss of X from WO2X, in the gas", "Ions by the loss of NMe2 from WOₙ(NMe2), in the gas"], "method": {"program": "PySCF 2.15.1, with density fitting. Our own code converges most of its orbitals, by direct minimisation, moves the atoms, and does some of its sums in a faster order.", "structures": "Relaxed in ωB97X-D3(BJ) and def2-TZVP (def2-SVP on C and H past 12 atoms), with core potentials beyond Kr, and with diffuse s and p functions for an anion. Differences of its forces gave the harmonic vibrations. Hirshfeld's charges and spins rest on spherical, spin-restricted Hartree–Fock atoms in their ground configurations, with fractional fillings.", "search": "A neutral's shapes, conformers and spins were searched with the learned potential OrbMol-v2, and then with DFT. Each ion was relaxed in its likely spins, first in def2-SVP, from the neutral's structure, from forms that the potential proposed and, with up to 8 atoms, from stretched and bent ones. NMe2⁺ also started with a hydrogen moved on to the radical's N, O or S. An ion is given in the lowest form that any start reached, even if its bonds changed. Other isomers weren't searched for, and may lie lower.", "energies": "Differences of single points on those structures, with all electrons and scalar relativity (X2C), in x2c-TZVPPall with diffuse s, p and d functions (on H, x2c-TZVPall with a diffuse s). Each electronic state is the lowest found in ωB97X-D3(BJ), and the other methods start from it. Open shells are unrestricted, and so is a singlet where that was found to lower it. The main method is ωB97M-V, whose VV10 term is added after convergence, and B2GP-PLYP is a double hybrid. Each species has the spin that is lowest in ωB97M-V, unless all three other functionals put another lower. PBE0, and r²SCAN more so, tend to spread a hole or an extra electron too widely, which makes such ions too stable. An anion counts only if it holds its electron, in ωB97M-V and at its own structure, since the energy of one that doesn't depends on the basis.", "CCSD(T)": "On BHandHLYP's determinant of the same state, in x2c-QZVPPall with diffuse s to f functions (on H, x2c-TZVPPall with diffuse s and p). The empty orbitals are cut to the natural ones with fillings over about 10⁻⁴, and MP2 adds the rest. The valence is correlated, with the outer core of groups 1 to 12 and the filled d shell of groups 13 and 14. It isn't extrapolated to a complete basis.", "shared_terms": "Every method's value includes the same spin–orbit shift, from two-component X2C with Boettger's screening, in a split-valence basis, with 30% exact and 70% non-collinear Slater exchange, whose spin part is scaled where a transition metal's spin would otherwise change. In tests that scaling itself lowered a state by up to 0.14 eV (2% of an ionisation energy), and which states had it isn't recorded. The shift can also miss much of a degenerate level's lowering, which matters most in small radicals of heavy metals. Adiabatic values and thresholds are for 0 K, with the same unscaled zero-point energies. Vertical ones have none. An affinity is positive where the anion lies below the neutral.", "neutrals_whose_search_was_refined_in_PBE0-D3(BJ)_in_dft": ["WO2(NMe2)", "WO2", "NMe2"]}, "checks_against_measurements": ["On 24 measured vertical ionisation energies of transition metals' compounds (d⁰ and d¹⁰ halides and oxides, metallocenes and two carbonyls), ωB97M-V is off by a mean of 0.22 eV (2.3%), which passes the limit of 5% that was set beforehand, as do its trends. It had no case like this one, so this counts as unchecked.", "On 23 measured adiabatic ionisation energies of transition metals' compounds (small oxides, carbonyls, Cp compounds and three monofluorides), ωB97M-V is off by a mean of 0.22 eV (2.9%), which passes the limit of 5% that was set beforehand, as do its trends. It had no case like this one, so this counts as unchecked.", "On 36 measured adiabatic electron affinities of transition metals' compounds (mostly oxides and carbonyls, with only two halides), ωB97M-V is off by a mean of 0.20 eV (9.8%), which passes the limit of 12% that was set beforehand, as do its trends. It had no case like this one, so this counts as unchecked.", "On 14 measured vertical detachment energies (two thirds of them of metal halides' closed-shell anions), ωB97M-V is off by a mean of 0.13 eV (2.7%), but that is too few to judge. It gave no value for 1 more. Its mean signed error is -2.0%, and its largest is 0.22 eV. Its differences between related molecules are 17% off, and 5 of the 5 that are clearly not zero have the right sign. The other methods' mean errors are PBE0-D3(BJ) 11.1% on 14, r²SCAN-D4 15.0% on 14, B2GP-PLYP-D3(BJ) 5.4% on 14, CCSD(T) 1.2% on 14.", "On 16 measured thresholds of dissociative ionisation (of halomethanes, three hydrides and three carbonyls), ωB97M-V is off by a mean of 0.25 eV (2.1%), which passes the limit of 3% that was set beforehand, as do its trends. It had no case like this one, so this counts as unchecked.", "Vertical affinities and the other thresholds have no check of their own."], "check_of_the_search": "120 of these molecules, of up to 25 atoms, were drawn at random and calculated again from other starts, with twice the search. Of 63 main-group ones, 59 kept their ionisation energies and adiabatic affinity within 0.05 eV (about 0.5% of an ionisation energy), and in 1 a value changed by over 0.2 eV or only one search found the ion. Of 57 with a transition metal, 54 kept their ionisation energies and adiabatic affinity within 0.05 eV (about 0.5% of an ionisation energy), and in none a value changed by over 0.2 eV or only one search found the ion.", "check_in_a_second_code": "Psi4 1.11 repeated ωB97M-V's single points for 56 small molecules drawn at random, from its own first guess and with no search for the electronic state. Of 99 adiabatic ionisation energies and affinities, 88 agree within 0.02 eV (about 0.2% of an ionisation energy, or 1% of an affinity), and 9 differ by over 0.1 eV. In 8 of those Psi4's total energies are the higher, as they would be if it stopped in a higher state. The median difference is 0.3 meV. ", "doubts": ["Some of these results are doubtful; see the notes after them."], "ionisation": {"vertical_ionisation_energy": {"eV": {"ωB97M-V": 8.8, "PBE0-D3(BJ)": 8.73, "r²SCAN-D4": 8.67, "B2GP-PLYP-D3(BJ)": 8.49, "CCSD(T)": 8.59}, "agreement": "They agree on its sign, and span 0.31 eV (4% of ωB97M-V's).", "of_which_eV": {"spin–orbit": 0.0}}, "adiabatic_ionisation_energy": {"eV": {"ωB97M-V": 8.24, "PBE0-D3(BJ)": 8.09, "r²SCAN-D4": 8.02, "B2GP-PLYP-D3(BJ)": 7.86, "CCSD(T)": 8.03}, "agreement": "They agree on its sign, and span 0.38 eV (5% of ωB97M-V's).", "of_which_eV": {"zero-point": 0.02, "spin–orbit": -0.05}}, "the_ion's_relaxation_from_the_neutral's_structure_in_ωB97M-V_eV": -0.54, "the_orbital_that_is_emptied_in_ωB97M-V": {"percent_on": {"W 5d": 55, "W 6s": 29, "O 2p": 9, "beyond the free atoms' filled and partly filled shells": 4}, "rms_radius_Å": 1.5, "without_that_electron_it_is_a": "singlet"}}, "attachment": {"vertical_electron_affinity": {"eV": {"ωB97M-V": 1.65, "PBE0-D3(BJ)": 1.48, "r²SCAN-D4": 1.39, "B2GP-PLYP-D3(BJ)": 1.52, "CCSD(T)": 1.6}, "agreement": "They agree on its sign, and span 0.26 eV (16% of ωB97M-V's).", "of_which_eV": {"spin–orbit": 0.03}}, "adiabatic_electron_affinity": {"eV": {"ωB97M-V": 1.8, "PBE0-D3(BJ)": 1.62, "r²SCAN-D4": 1.55, "B2GP-PLYP-D3(BJ)": 1.69, "CCSD(T)": 1.8}, "agreement": "They agree on its sign, and span 0.25 eV (14% of ωB97M-V's).", "of_which_eV": {"zero-point": 0.04, "spin–orbit": 0.0}}, "anion's_vertical_detachment_energy": {"eV": {"ωB97M-V": 1.89, "PBE0-D3(BJ)": 1.71, "r²SCAN-D4": 1.62, "B2GP-PLYP-D3(BJ)": 1.75, "CCSD(T)": 1.83}, "agreement": "They agree on its sign, and span 0.27 eV (14% of ωB97M-V's).", "of_which_eV": {"spin–orbit": 0.03}}, "the_ion's_relaxation_from_the_neutral's_structure_in_ωB97M-V_eV": -0.14, "the_extra_electron's_orbital_in_the_relaxed_anion_in_ωB97M-V": {"percent_on": {"W 5d": 60, "W 6s": 36}, "rms_radius_Å": 1.6, "without_that_electron_it_is_a": "doublet"}}, "breaking": {"a_threshold_is": "The least energy that an electron has to bring, for two parts at rest in their lowest forms. An ion can appear later than that, since no barrier or rate of breaking is calculated, and attachment happens only at the molecule's resonances, which aren't calculated either. A negative threshold means that the step gives out energy. To break a bond into neutrals or an ion pair, an electron usually has to excite the molecule first, which can take several eV more than the energy given. Only the breaks that are listed were calculated, and another, such as one within a ligand or the loss of H2 or HX, may need less.", "breaks": [{"parts": [{"species": "WO(NMe2)", "name": "(dimethylamido)oxotungsten", "spins": {"WO(NMe2)": "quartet", "WO(NMe2)⁺": "singlet", "WO(NMe2)⁻": "triplet"}, "in_ωB97M-V_eV": {"adiabatic ionisation energy": 7.19, "adiabatic electron affinity": 1.25}}, {"species": "O", "name": "oxygen atom", "spins": {"O": "triplet", "O⁺": "quartet", "O⁻": "doublet"}, "in_ωB97M-V_eV": {"adiabatic ionisation energy": 13.79, "adiabatic electron affinity": 1.47}}], "thresholds": [{"bond dissociation energy at 0 K": "WO2(NMe2) → WO(NMe2) + O", "eV": {"ωB97M-V": 7.45, "PBE0-D3(BJ)": 7.35, "r²SCAN-D4": 7.71, "B2GP-PLYP-D3(BJ)": 7.73, "CCSD(T)": 7.56}, "agreement": "They agree on its sign, and span 0.38 eV (5% of ωB97M-V's).", "of_which_eV": {"zero-point": -0.11, "spin–orbit": 0.01}}, {"dissociative ionisation": "e⁻ + WO2(NMe2) → WO(NMe2)⁺ + O + 2 e⁻", "eV": {"ωB97M-V": 14.64, "PBE0-D3(BJ)": 14.59, "r²SCAN-D4": 14.82, "B2GP-PLYP-D3(BJ)": 14.7, "CCSD(T)": 14.66}, "agreement": "They agree on its sign, and span 0.23 eV (2% of ωB97M-V's).", "of_which_eV": {"zero-point": -0.08, "spin–orbit": -0.04}, "dissociation_energy_of_WO2(NMe2)⁺_into_these_in_ωB97M-V_eV": 6.39}, {"dissociative ionisation": "e⁻ + WO2(NMe2) → WO(NMe2) + O⁺ + 2 e⁻", "eV": {"ωB97M-V": 21.23, "PBE0-D3(BJ)": 21.18, "r²SCAN-D4": 21.4, "B2GP-PLYP-D3(BJ)": 21.38, "CCSD(T)": 21.06}, "agreement": "They agree on its sign, and span 0.34 eV (2% of ωB97M-V's).", "of_which_eV": {"zero-point": -0.11, "spin–orbit": 0.01}, "dissociation_energy_of_WO2(NMe2)⁺_into_these_in_ωB97M-V_eV": 12.99}, {"dissociative attachment": "e⁻ + WO2(NMe2) → WO(NMe2)⁻ + O", "eV": {"ωB97M-V": 6.2, "PBE0-D3(BJ)": 6.37, "r²SCAN-D4": 6.85, "B2GP-PLYP-D3(BJ)": 6.6, "CCSD(T)": 6.36}, "agreement": "They agree on its sign, and span 0.65 eV (10% of ωB97M-V's).", "of_which_eV": {"zero-point": -0.15, "spin–orbit": -0.01}, "dissociation_energy_of_WO2(NMe2)⁻_into_these_in_ωB97M-V_eV": 8.0}, {"dissociative attachment": "e⁻ + WO2(NMe2) → WO(NMe2) + O⁻", "eV": {"ωB97M-V": 5.98, "PBE0-D3(BJ)": 5.98, "r²SCAN-D4": 6.22, "B2GP-PLYP-D3(BJ)": 6.36, "CCSD(T)": 6.17}, "agreement": "They agree on its sign, and span 0.38 eV (6% of ωB97M-V's).", "of_which_eV": {"zero-point": -0.11, "spin–orbit": 0.01}, "dissociation_energy_of_WO2(NMe2)⁻_into_these_in_ωB97M-V_eV": 7.77}, {"ion pair": "e⁻ + WO2(NMe2) → WO(NMe2)⁺ + O⁻ + e⁻", "eV": {"ωB97M-V": 13.17, "PBE0-D3(BJ)": 13.22, "r²SCAN-D4": 13.33, "B2GP-PLYP-D3(BJ)": 13.32, "CCSD(T)": 13.26}, "agreement": "They agree on its sign, and span 0.16 eV (1% of ωB97M-V's).", "of_which_eV": {"zero-point": -0.08, "spin–orbit": -0.04}}]}, {"parts": [{"species": "WO2", "name": "tungsten dioxide", "spins": {"WO2": "singlet", "WO2⁺": "doublet", "WO2⁻": "doublet"}, "in_ωB97M-V_eV": {"adiabatic ionisation energy": 8.83, "adiabatic electron affinity": 2.18}}, {"species": "NMe2", "name": "dimethylaminyl radical", "spins": {"NMe2": "doublet", "NMe2⁺": "singlet", "NMe2⁻": "singlet"}, "in_ωB97M-V_eV": {"adiabatic ionisation energy, to NMe2⁺ (rearranged)": 5.76, "adiabatic electron affinity": 0.47}, "notes": ["NMe2⁺ has 1 stretched or broken C–H bond (1.97 Å) and 1 new N–H contact at a bonding distance (1.02 Å).", "In the search's def2-SVP, the lowest form with the neutral's bonds is a triplet 3.2 eV higher, which may not be a minimum."]}], "thresholds": [{"bond dissociation energy at 0 K": "WO2(NMe2) → WO2 + NMe2", "eV": {"ωB97M-V": 4.31, "PBE0-D3(BJ)": 4.3, "r²SCAN-D4": 4.25, "B2GP-PLYP-D3(BJ)": 4.44, "CCSD(T)": 4.29}, "agreement": "They agree on its sign, and span 0.19 eV (4% of ωB97M-V's).", "of_which_eV": {"zero-point": -0.15, "spin–orbit": 0.01}}, {"dissociative ionisation": "e⁻ + WO2(NMe2) → WO2⁺ + NMe2 + 2 e⁻", "eV": {"ωB97M-V": 13.13, "PBE0-D3(BJ)": 13.02, "r²SCAN-D4": 12.95, "B2GP-PLYP-D3(BJ)": 13.03, "CCSD(T)": 12.98}, "agreement": "They agree on its sign, and span 0.18 eV (1% of ωB97M-V's).", "of_which_eV": {"zero-point": -0.14, "spin–orbit": 0.02}, "dissociation_energy_of_WO2(NMe2)⁺_into_these_in_ωB97M-V_eV": 4.89}, {"dissociative ionisation": "e⁻ + WO2(NMe2) → WO2 + NMe2⁺ (rearranged) + 2 e⁻", "eV": {"ωB97M-V": 10.06, "PBE0-D3(BJ)": 10.19, "r²SCAN-D4": 10.25, "B2GP-PLYP-D3(BJ)": 10.17, "CCSD(T)": 10.03}, "agreement": "They agree on its sign, and span 0.22 eV (2% of ωB97M-V's).", "of_which_eV": {"zero-point": 0.0, "spin–orbit": 0.01}, "dissociation_energy_of_WO2(NMe2)⁺_into_these_in_ωB97M-V_eV": 1.82}, {"dissociative attachment": "e⁻ + WO2(NMe2) → WO2⁻ + NMe2", "eV": {"ωB97M-V": 2.13, "PBE0-D3(BJ)": 2.21, "r²SCAN-D4": 2.16, "B2GP-PLYP-D3(BJ)": 2.48, "CCSD(T)": 2.23}, "agreement": "They agree on its sign, and span 0.35 eV (16% of ωB97M-V's).", "of_which_eV": {"zero-point": -0.17, "spin–orbit": -0.2}, "dissociation_energy_of_WO2(NMe2)⁻_into_these_in_ωB97M-V_eV": 3.92}, {"dissociative attachment": "e⁻ + WO2(NMe2) → WO2 + NMe2⁻", "eV": {"ωB97M-V": 3.84, "PBE0-D3(BJ)": 3.9, "r²SCAN-D4": 3.85, "B2GP-PLYP-D3(BJ)": 3.98, "CCSD(T)": 3.78}, "agreement": "They agree on its sign, and span 0.20 eV (5% of ωB97M-V's).", "of_which_eV": {"zero-point": -0.22, "spin–orbit": 0.01}, "dissociation_energy_of_WO2(NMe2)⁻_into_these_in_ωB97M-V_eV": 5.64}, {"ion pair": "e⁻ + WO2(NMe2) → WO2⁻ + NMe2⁺ (rearranged) + e⁻", "eV": {"ωB97M-V": 7.88, "PBE0-D3(BJ)": 8.1, "r²SCAN-D4": 8.15, "B2GP-PLYP-D3(BJ)": 8.21, "CCSD(T)": 7.96}, "agreement": "They agree on its sign, and span 0.33 eV (4% of ωB97M-V's).", "of_which_eV": {"zero-point": -0.02, "spin–orbit": -0.2}}]}], "notes": ["In ωB97M-V the lowest dissociative ionisation here is e⁻ + WO2(NMe2) → WO2 + NMe2⁺ (rearranged) + 2 e⁻, at 10.06 eV. It's the lowest in the other methods too.", "Of the thresholds given, the lowest whose ion keeps its own bonds is e⁻ + WO2(NMe2) → WO2⁺ + NMe2 + 2 e⁻, at 13.13 eV.", "In ωB97M-V the lowest dissociative attachment here is e⁻ + WO2(NMe2) → WO2⁻ + NMe2, at 2.13 eV. It's the lowest in the other methods too."]}, "structures": [{"species": "WO2(NMe2)", "spin": "doublet", "⟨S²⟩_in_ωB97M-V": 0.76, "in_ωB97X-D3(BJ)": {"parts": [{"part": "W", "count": 1, "Hirshfeld_charge_e": 0.72, "Hirshfeld_spin": 0.99}, {"part": "O", "count": 2, "distances_Å": {"W–O": 1.714}, "Hirshfeld_charge_e": -0.38, "Hirshfeld_spin": 0.01}, {"part": "NMe2", "count": 1, "distances_Å": {"W–N": 1.927}, "Hirshfeld_charge_e": 0.04, "Hirshfeld_spin": 0.0}], "angles_degrees": {"N–W–O": [118], "O–W–O": [117]}, "zero_point_energy_eV": 2.421, "atoms_Å": "W 0.000 0.000 0.000; O -0.809 -0.837 1.258; O -0.841 0.194 -1.481; C 2.697 0.176 -1.268; N 1.922 -0.119 -0.067; C 2.730 -0.680 1.012; H 3.194 -0.730 -1.633; H 2.048 0.559 -2.056; H 3.463 0.927 -1.047; H 3.226 -1.598 0.679; H 2.104 -0.915 1.874; H 3.497 0.038 1.320"}}, {"species": "WO2(NMe2)⁺", "spin": "singlet", "spins_relaxed": ["singlet", "triplet"], "starts_relaxed": {"by the learned potential": 26, "by DFT": 3}, "in_ωB97X-D3(BJ)": {"parts": [{"part": "W", "count": 1, "Hirshfeld_charge_e": 1.17}, {"part": "O", "count": 2, "distances_Å": {"W–O": 1.684}, "Hirshfeld_charge_e": -0.24}, {"part": "NMe2", "count": 1, "distances_Å": {"W–N": 1.877}, "Hirshfeld_charge_e": 0.31}], "angles_degrees": {"N–W–O": [105], "O–W–O": [109]}, "zero_point_energy_eV": 2.444, "atoms_Å": "W 0.000 0.000 0.000; O -0.528 -1.248 1.000; O -0.569 -0.259 -1.564; C 2.610 -0.015 -1.363; N 1.862 -0.210 -0.110; C 2.642 -0.886 0.940; H 2.976 -0.982 -1.714; H 1.978 0.434 -2.127; H 3.459 0.642 -1.162; H 2.996 -1.846 0.559; H 2.037 -1.051 1.830; H 3.499 -0.259 1.195"}}, {"species": "WO2(NMe2)⁻", "spin": "singlet", "spins_relaxed": ["singlet", "triplet"], "starts_relaxed": {"by the learned potential": 44, "by DFT": 4}, "in_ωB97X-D3(BJ)": {"parts": [{"part": "W", "count": 1, "Hirshfeld_charge_e": 0.22}, {"part": "O", "count": 2, "distances_Å": {"W–O": 1.741}, "Hirshfeld_charge_e": -0.49}, {"part": "NMe2", "count": 1, "distances_Å": {"W–N": 1.97}, "Hirshfeld_charge_e": -0.23}], "angles_degrees": {"N–W–O": [120], "O–W–O": [119]}, "zero_point_energy_eV": 2.383, "atoms_Å": "W 0.000 0.000 0.000; O -0.859 -0.503 1.429; O -0.901 0.550 -1.384; C 2.755 0.341 -1.195; N 1.968 -0.057 -0.050; C 2.783 -0.503 1.058; H 3.370 -0.495 -1.566; H 2.103 0.670 -2.006; H 3.436 1.170 -0.943; H 3.400 -1.370 0.777; H 2.151 -0.793 1.899; H 3.463 0.294 1.399"}}], "notes_on_the_results": {"doubts": ["CCSD(T) is unsure, since its triples move it by 0.63 eV for e⁻ + WO2(NMe2) → WO(NMe2) + O⁺ + 2 e⁻.", "The methods disagree on the spin of WO(NMe2)⁺: the triplet is lower in PBE0-D3(BJ) and r²SCAN-D4, by up to 0.11 eV. The relaxed WO(NMe2)⁺ is taken as the singlet in every method.", "In ωB97M-V, WO(NMe2)⁺ is a mixture of spins (⟨S²⟩ is 0.53, against 0.00 for a pure singlet), and no energy is corrected for that.", "The methods disagree on the spin of WO(NMe2)⁻: the singlet is lower in r²SCAN-D4, by up to 0.02 eV. The relaxed WO(NMe2)⁻ is taken as the triplet in every method.", "In ωB97M-V, WO2 is a mixture of spins (⟨S²⟩ is 0.44, against 0.00 for a pure singlet), and no energy is corrected for that.", "In the reference determinant of CCSD(T), WO2⁻ is a mixture of spins (⟨S²⟩ is 1.09, against 0.75 for a pure doublet), which makes CCSD(T) and B2GP-PLYP-D3(BJ) less sure."]}, "run_times": ["ωB97X-D3(BJ) relaxations of a neutral species, with its vibrations, and its single points in four functionals and with spin–orbit coupling, and its ions at that structure, its Hartree–Fock orbitals and its dipole in small fields, in PySCF, 2 runs (11 to 12 atoms): 1,292 to 1,303 s each on 8 vCPUs (AMD EPYC, Intel Xeon).", "CCSD(T) in a quadruple-zeta basis, in PySCF, 12 runs (11 to 12 atoms): 435 to 4,349 s each on 16 vCPUs (AMD EPYC, Intel Xeon).", "search over the ions' shapes, conformers and spins, with the learned potential OrbMol-v2, 4 runs (3 to 12 atoms): 17 to 78 s each on 4 vCPUs (AMD EPYC).", "ωB97X-D3(BJ) relaxations of a cation, with its vibrations, and its single points in four functionals and with spin–orbit coupling, in PySCF, 2 runs (11 to 12 atoms): 705 to 987 s each on 8 vCPUs (AMD EPYC).", "ωB97X-D3(BJ) relaxations of an anion, with its vibrations, and its single points in four functionals and with spin–orbit coupling, in PySCF, 2 runs (11 to 12 atoms): 961 to 1,138 s each on 8 vCPUs (AMD EPYC).", "search over shapes, conformers and spins, with the learned potential OrbMol-v2 (11 atoms): 28 s on 4 vCPUs (AMD EPYC).", "ωB97X-D3(BJ) relaxations of a neutral species, with its vibrations, and its single points in four functionals and with spin–orbit coupling, and its ions at that structure, its Hartree–Fock orbitals and its dipole in small fields, in PySCF, 3 runs (1 to 9 atoms): 36 to 472 s each on 4 vCPUs (AMD EPYC).", "CCSD(T) in a quadruple-zeta basis, in PySCF, 6 runs (1 to 9 atoms): 5 to 250 s each on 4 vCPUs (AMD EPYC, Intel Xeon).", "ωB97X-D3(BJ) relaxations of a cation, with its vibrations, and its single points in four functionals and with spin–orbit coupling, in PySCF, 3 runs (1 to 9 atoms): 7 to 185 s each on 4 vCPUs (AMD EPYC, Intel Xeon).", "ωB97X-D3(BJ) relaxations of an anion, with its vibrations, and its single points in four functionals and with spin–orbit coupling, in PySCF, 3 runs (1 to 9 atoms): 10 to 783 s each on 4 vCPUs (AMD EPYC).", "CCSD(T) in a quadruple-zeta basis, in PySCF, 3 runs (3 atoms): 171 to 585 s each on 8 vCPUs (AMD EPYC)."]}